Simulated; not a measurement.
{"formula": "SnBi", "space_group": "Fmmm", "property": "relaxed structure and formation energy", "method": {"name": "r²SCAN+rVV10", "program": "our DFT code"}, "notes": ["The values with spin–orbit coupling rest on a further run, with no atom moved. All the others leave it out. In our tests on six compounds, our DFT code and VASP differed by 0.01 eV per atom on average in the coupling's effect on the formation energy.", "The hull is built from a list of measured and predicted phases of these elements, in the same method. Most of those were relaxed by a learned potential and then loosely by DFT, which in a few left the potential's cell as it was.", "Without spin–orbit coupling, which lowers free atoms of Tl, Pb, Bi and Po, the cohesive energy is too high.", "The states at the Fermi level are averaged over about 0.1 eV.", "The formation energy is relative to grey Sn and rhombohedral Bi."], "structure": {"cell": {"a": 6.163, "b": 6.738, "c": 11.662}, "sites": [["Sn", "8h", 0, 0.223, 0], ["Bi", "8i", 0, 0, 0.2858]], "relaxed_in": "r²SCAN+rVV10", "before_relaxation": {"source": "a calculated one from the Alexandria database", "space_group": "Cmce", "cell": {"a": 11.231, "b": 6.524, "c": 6.549}, "sites": [["Sn", "8f", 0, 0.1679, 0.1695], ["Bi", "8d", 0.2922, 0, 0]]}}, "values": {"formation_energy_eV_per_atom": 0.084, "energy_above_hull_meV_per_atom": 84, "cohesive_energy_eV_per_atom": 2.92, "band_gap_eV": 0.0, "states_at_fermi_level_per_eV_per_atom": 0.46, "unenhanced_sommerfeld_coefficient_mJ_per_K2_per_mol_of_atoms": 1.08, "density_g_per_cm3": 8.99, "volume_Å3_per_atom": 30.27, "magnetic_order": "none", "formation_energy_with_spin_orbit_eV_per_atom": 0.095, "band_gap_with_spin_orbit_eV": 0.0, "states_at_fermi_level_with_spin_orbit_per_eV_per_atom": 0.5, "dimensions_of_bonding": 3, "is_polar": false, "nearest_neighbours_Å": {"Sn–Sn": 3.01, "Sn–Bi": 3.12}, "neighbours": {"Sn": "3 Sn (1 at 3.01 and 2 at 3.10 Å) and 4 Bi (2 at 3.12 and 2 at 3.66 Å)", "Bi": "4 Sn (2 at 3.12 and 2 at 3.66 Å) and 4 Bi (2 at 3.19 and 2 at 3.47 Å)"}, "lowest_mixture_of_other_formulas": [{"formula": "Bi", "share_of_atoms": 0.5}, {"formula": "Sn", "share_of_atoms": 0.5}], "energy_above_that_mixture_meV_per_atom": 84}, "notes_on_the_results": {"notes": ["DFT reaches this structure both by itself and after a learned potential has taken the relaxation's first steps. No distortion of lower symmetry was looked for, except any that an order of spins or orbitals brings, so the crystal may be unstable against one.", "The crystal's relaxation began in space group Cmce with 8 atoms in the primitive cell, and ended within 0.03 Å of the higher symmetry of space group Fmmm.", "Another structure of this formula, one built by analogy in space group Fm-3m, lies 15 meV per atom below the crystal. That structure has a formation energy of 0.068 eV per atom and 30.9 Å³ per atom, and is listed with 2 atoms in its primitive cell. On its own mesh of k-points, that structure's gap is zero in r²SCAN+rVV10.", "No moments survive from a start with parallel spins."], "on_the_method": {"known_error": "On compounds with a large volume per atom in our tests, it missed measured formation enthalpies by 0.06 eV per atom and volumes by 1.7% on average. Its competing phases and elements may have used any of our builds. Put on one zero, their energies agreed within 0.13 meV per atom in nine of ten, but about one magnetic run in fifty ended in another state."}}, "run_times": {"relaxation_and_ground_state": ["The learned potential PET-MAD, first guess at the structure, which DFT may not use (8 atoms): 14 s on 4 vCPUs (AMD EPYC).", "Our DFT code, r²SCAN+rVV10 single point, 7 runs: from 5 s (4 atoms, 252 k-points, light settings) to 13 s (8 atoms, 144 k-points, spin-polarised, light settings) on 4 vCPUs (AMD EPYC), summing to 61 s.", "Our DFT code, r²SCAN+rVV10 relaxation, 4 runs: from 13 s (8 atoms, 144 k-points, 8 steps) to 40 s (8 atoms, 448 k-points, 8 steps) on 16 vCPUs (Intel Xeon), summing to 1.7 min.", "Our DFT code, r²SCAN+rVV10 relaxation, 3 runs: from 15 s (8 atoms, 72 k-points, 6 steps) to 31 s (4 atoms, 360 k-points, 5 steps) on 4 vCPUs, summing to 69 s.", "Our DFT code, r²SCAN+rVV10 single point with band energies (4 atoms, 400 k-points, bands at 304 k-points): 9 s on 16 vCPUs (Intel Xeon).", "Our DFT code, r²SCAN+rVV10 single point with density of states (4 atoms, 1,440 k-points): 16 s on 16 vCPUs (Intel Xeon).", "Our DFT code, r²SCAN+rVV10+SOC single point with density of states (4 atoms, 1,440 k-points): 49 s on 16 vCPUs (Intel Xeon).", "Together these used 56 vCPU-minutes."]}}